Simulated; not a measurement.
{"formula": "Y10RuGa3", "space_group": "P6_3/mmc", "property": "relaxed structure and formation energy", "method": {"name": "r²SCAN", "program": "dft", "known_error": "On alloys and other crystals with few anions or none in our tests, it missed measured formation enthalpies by 0.05 eV per atom and volumes by 1.5% on average. Its competing phases and elements may have used any of our builds. Put on one zero, their energies agreed within 0.13 meV per atom in nine of ten, but about one magnetic run in fifty ended in another state."}, "notes": ["A learned potential took the relaxation's first steps, and DFT finished it. No distortion of lower symmetry was looked for, except any that an order of spins or orbitals brings, so the crystal may be unstable against one.", "The hull is built from a list of measured and predicted phases of these elements, in the same method. Most of those were relaxed by a learned potential and then loosely by DFT, which in a few left the potential's cell as it was.", "In our tests the cohesive energies of 22 transition metals missed by 0.4 eV per atom on average, and a compound carries its elements' errors in proportion.", "The states at the Fermi level are averaged over about 0.1 eV.", "A label such as Y1 counts that element's sites, in the structure's order.", "The formation energy is relative to hcp Y (ferromagnetic in r²SCAN, unlike the real metal; the moments lower that metal by about 40 meV per Y atom), hcp Ru and α-Ga.", "Our list of phases has no other structure of this formula, so none was compared."], "structure": {"cell": {"a": 9.671, "c": 9.335}, "sites": [["Y", "2a", 0, 0, 0], ["Y", "6h", 0.5404, 0.0808, 0.25], ["Y", "12k", 0.2078, 0.4156, 0.0592], ["Ru", "2c", "1/3", "2/3", 0.25], ["Ga", "6h", 0.8786, 0.7572, 0.25]], "relaxed_in": "r²SCAN", "before_relaxation": {"source": "a guess, made by putting other elements into another crystal's structure, and relaxing or resizing it with learned potentials", "space_group": "P6_3/mmc", "cell": {"a": 9.718, "c": 9.302}, "sites": [["Y", "2a", 0, 0, 0], ["Y", "6h", 0.5415, 0.083, 0.25], ["Y", "12k", 0.2077, 0.4154, 0.0595], ["Ru", "2c", "1/3", "2/3", 0.25], ["Ga", "6h", 0.8727, 0.7454, 0.25]]}}, "values": {"formation_energy_eV_per_atom": -0.395, "energy_above_hull_meV_per_atom": 39, "cohesive_energy_eV_per_atom": 4.4, "band_gap_eV": 0.0, "states_at_fermi_level_per_eV_per_atom": 0.84, "unenhanced_sommerfeld_coefficient_mJ_per_K2_per_mol_of_atoms": 1.98, "density_g_per_cm3": 5.27, "volume_Å3_per_atom": 27.0, "magnetic_order": "none", "dimensions_of_bonding": 3, "is_polar": false, "nearest_neighbours_Å": {"Y–Ru": 2.76, "Y–Ga": 3.09}, "neighbours": {"Y1": "6 Ga at 3.10 Å and 6 Y at 3.52 Å [icosahedron]", "Y2": "2 Ga at 3.09 Å (167° apart), 1 Ru at 3.47 Å and 10 Y (4 at 3.51, 4 at 3.57 and 2 at 3.66 Å)", "Y3": "1 Ru at 2.76 Å, 3 Ga (1 at 3.23 and 2 at 3.51 Å) and 10 Y at 3.51 to 3.65 Å", "Ru": "9 Y (6 at 2.76 and 3 at 3.47 Å)", "Ga": "10 Y at 3.09 to 3.51 Å and 2 Ga at 3.52 Å [icosahedron]"}, "lowest_mixture_of_other_formulas": [{"formula": "Y3Ga2", "space_group": "I4/mcm", "share_of_atoms": 0.536, "formation_energy_eV_per_atom": -0.653, "structure_is_from": "the Materials Project"}, {"formula": "Y3Ru", "space_group": "Pnma", "share_of_atoms": 0.286, "formation_energy_eV_per_atom": -0.293, "structure_is_from": "the Materials Project"}, {"formula": "Y", "share_of_atoms": 0.179}], "energy_above_that_mixture_meV_per_atom": 39}, "notes_on_the_results": {"notes": ["The relaxed crystal is itself among the listed phases, one built by analogy with a form of Y₁₀RuAl₃.", "No lower state came from starting with parallel or opposed spins."]}, "run_times": {"relaxation_and_ground_state": ["The learned potential PET-MAD, first guess at the structure, which DFT may not use (28 atoms): 10 s on 4 vCPUs (Intel Xeon).", "r²SCAN single point, 2 runs (28 atoms): 33 s (4×4×4 k-mesh, light settings) and 4.3 min (3×3×3 k-mesh, spin-polarised) on 4 vCPUs (Intel Xeon).", "r²SCAN single point, 13 runs: from 10 s (28 atoms, 150 k-points) to 2.5 min (56 atoms, 32 k-points, spin-polarised, light settings) on 16 vCPUs, summing to 12 min.", "r²SCAN relaxation (28 atoms, 4×4×4 k-mesh, 6 steps): 13 s on 16 vCPUs (AMD EPYC).", "r²SCAN single point with band energies (28 atoms, 80 k-points, bands at 56 k-points): 57 s on 16 vCPUs (Intel Xeon).", "Together these used 3.8 vCPU-hours."]}}